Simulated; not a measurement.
{"material": "Pd(001) on RuO₂(110) (rutile structure)", "family": "metal films on metallic oxides", "design": {"metal": "Pd(001)", "substrate": "RuO2(110)"}, "interface": "Pd(001) on RuO₂(110) (rutile structure)", "metal_structure": "fcc", "model": "A clean film on a clean face, at 0 K. It is strained to a common cell with at least six of its atoms to a layer, and never to a smaller one or a multiple of that, even where the two lattices match, so it usually meets the face at many different sites. The work of adhesion is the work to part them, or twice the metal's surface energy if that is less. The contact angle follows from it by the Young–Dupré equation.", "method": "r²SCAN+rVV10 with PAW at 450 eV, in the DFT code. The learned potential PET-MAD searched for the face's reconstruction and the film's placing, and DFT relaxed the lowest that it found, with the ceramic's lower half held and the film's outer layers rigid. There is no dipole correction. Each material's crystal and surface energy, and an insulator's band edges, were calculated once beforehand, and aren't among this design's timed runs.", "check_against_measurements": {"summary": "No measurement of wetting was found for these crystals, so the values are unchecked. On insulating oxides and halides, the same method's changes were 0.73 J/m² off, against 0.84 for predicting none.", "properties": {}}, "caution": "Some of these results are doubtful; see the notes after them.", "work_of_adhesion_J_per_m2": 1.99, "work_to_part_J_per_m2": 1.99, "work_to_part_before_sides_relax_J_per_m2": 2.34, "work_to_part_by_PET_MAD_J_per_m2": 1.48, "contact_angle_degrees": 93, "metal_surface_energy_J_per_m2": 2.1, "ceramic_surface_energy_mean_of_both_faces_J_per_m2": 1.71, "first_layer_above_highest_ceramic_atom_angstrom": 1.51, "first_layer_to_nearest_ceramic_atom": {"Pd–O": {"least_angstrom": 1.92, "mean_angstrom": 2.3}, "Pd–Ru": {"least_angstrom": 2.83, "mean_angstrom": 3.1}}, "in_the_top_angstrom_of_a_cell_of_the_bare_face": "1 O", "area_angstrom2": 98.0, "film_principal_strains": [0.0477, -0.0495], "angle_as_laid_between_film_shortest_in_plane_bond_and_face_shortest_repeat_degrees": 31.4, "k_mesh": [4, 2, 1], "crystals": ["RuO₂ is indexed in P42/mnm, with a = 4.467 Å, c = 3.104 Å, as DFT relaxed it. It started from the Crystallography Open Database's entry 9007541, which PET-MAD relaxed first."], "structure_relaxed_by_PET_MAD": {"cell_angstrom": [[-6.317, 0.0, 0.0], [0.0, -15.519, 0.0], [0.0, 0.0, 27.201]], "elements": ["O", "O", "O", "O", "O", "Ru", "Ru", "Ru", "Ru", "Ru", "Ru", "Ru", "Ru", "Ru", "Ru", "O", "O", "O", "O", "O", "O", "O", "O", "O", "O", "O", "O", "O", "O", "O", "O", "O", "O", "O", "O", "Ru", "Ru", "Ru", "Ru", "Ru", "Ru", "Ru", "Ru", "Ru", "Ru", "O", "O", "O", "O", "O", "O", "O", "O", "O", "O", "O", "O", "O", "O", "O", "O", "O", "O", "O", "O", "Ru", "Ru", "Ru", "Ru", "Ru", "Ru", "Ru", "Ru", "Ru", "Ru", "O", "O", "O", "O", "O", "O", "O", "O", "O", "O", "O", "O", "O", "O", "O", "Pd", "Pd", "Pd", "Pd", "Pd", "Pd", "Pd", "Pd", "Pd", "Pd", "Pd", "Pd", "Pd", "Pd", "Pd", "Pd", "Pd", "Pd", "Pd", "Pd", "Pd", "Pd", "Pd", "Pd", "Pd", "Pd", "Pd", "Pd", "Pd", "Pd", "Pd", "Pd", "Pd", "Pd", "Pd", "Pd", "Pd", "Pd", "Pd", "Pd", "Pd", "Pd", "Pd", "Pd", "Pd", "Pd", "Pd", "Pd", "Pd", "Pd", "Pd", "Pd"], "positions_angstrom": [[-3.16, -12.417, 5.5], [-3.16, -9.313, 5.5], [-3.16, -6.209, 5.5], [-3.16, -3.105, 5.5], [-3.16, -0.001, 5.5], [-0.001, -12.417, 6.749], [-0.001, -9.313, 6.749], [-0.001, -6.209, 6.749], [-0.001, -3.105, 6.749], [-0.001, -0.002, 6.749], [-3.16, -10.864, 6.582], [-3.16, -7.761, 6.582], [-3.16, -4.657, 6.582], [-3.16, -1.553, 6.582], [-3.16, -13.968, 6.582], [-5.114, -10.865, 6.62], [-5.114, -7.761, 6.62], [-5.114, -4.657, 6.62], [-5.114, -1.553, 6.62], [-5.114, -13.969, 6.62], [-1.205, -10.865, 6.62], [-1.205, -7.761, 6.62], [-1.205, -4.658, 6.62], [-1.205, -1.554, 6.62], [-1.205, -13.969, 6.62], [-3.159, -12.416, 7.896], [-3.159, -9.312, 7.896], [-3.159, -6.208, 7.896], [-3.159, -3.104, 7.896], [-3.159, -0.001, 7.896], [-0.0, -12.416, 8.608], [-0.0, -9.312, 8.608], [-0.0, -6.208, 8.608], [-0.0, -3.104, 8.608], [-0.0, -0.0, 8.608], [-3.159, -12.415, 9.824], [-3.159, -9.311, 9.824], [-3.159, -6.208, 9.824], [-3.159, -3.104, 9.824], [-3.159, 0.0, 9.824], [0.0, -10.863, 9.824], [0.0, -7.76, 9.824], [0.0, -4.656, 9.824], [0.0, -1.552, 9.824], [0.0, -13.967, 9.824], [-1.929, -10.863, 9.824], [-1.929, -7.76, 9.824], [-1.929, -4.656, 9.824], [-1.929, -1.552, 9.824], [-1.929, -13.967, 9.824], [-4.388, -10.863, 9.824], [-4.388, -7.76, 9.824], [-4.388, -4.656, 9.824], [-4.388, -1.552, 9.824], [-4.388, -13.967, 9.824], [-0.012, -12.419, 11.082], [-0.016, -9.307, 11.081], [-0.012, -6.212, 11.087], [-0.007, -3.103, 11.076], [-0.007, 0.001, 11.086], [-3.134, -12.422, 11.75], [-3.12, -9.306, 11.735], [-3.148, -6.206, 11.753], [-3.117, -3.11, 11.75], [-3.134, 0.01, 11.735], [0.03, -12.411, 13.018], [0.0, -9.319, 13.034], [0.038, -6.198, 13.036], [0.008, -3.11, 13.012], [0.031, -0.002, 13.044], [-3.155, -10.864, 12.96], [-3.161, -7.758, 12.964], [-3.147, -4.655, 12.986], [-3.144, -1.552, 12.953], [-3.147, -13.963, 12.974], [-5.089, -10.855, 12.994], [-5.101, -7.783, 13.016], [-5.082, -4.637, 12.998], [-5.085, -1.57, 13.032], [-5.085, -13.968, 13.007], [-1.206, -10.876, 13.053], [-1.205, -7.739, 13.192], [-1.204, -4.671, 13.078], [-1.193, -1.542, 13.069], [-1.196, -13.966, 13.175], [-3.219, -12.395, 14.242], [-3.121, -9.31, 14.11], [-3.333, -6.221, 14.203], [-3.066, -3.068, 14.217], [-3.202, -0.006, 14.097], [-7.865, -17.755, 15.715], [-5.565, -16.382, 15.663], [-9.39, -15.243, 16.004], [-8.784, -21.252, 15.934], [-6.467, -20.048, 15.599], [-10.519, -18.753, 15.868], [-7.337, -23.63, 15.605], [-5.031, -22.307, 15.661], [-8.327, -27.261, 15.826], [-5.996, -25.94, 15.639], [-9.958, -24.756, 15.978], [-6.958, -29.615, 15.546], [-10.966, -28.284, 15.748], [-9.881, -17.053, 17.838], [-7.413, -15.871, 17.733], [-5.06, -14.63, 17.748], [-10.859, -20.62, 17.777], [-8.4, -19.434, 17.789], [-5.997, -18.246, 17.735], [-9.367, -23.006, 17.841], [-6.916, -21.827, 17.741], [-10.367, -26.604, 17.815], [-7.888, -25.402, 17.732], [-5.516, -24.177, 17.747], [-8.893, -28.979, 17.823], [-6.463, -27.8, 17.714], [-7.926, -17.638, 19.755], [-5.496, -16.444, 19.755], [-9.384, -15.251, 19.755], [-8.898, -21.22, 19.755], [-6.468, -20.026, 19.755], [-10.356, -18.832, 19.755], [-7.44, -23.607, 19.755], [-5.01, -22.413, 19.755], [-8.412, -27.188, 19.755], [-5.982, -25.994, 19.755], [-9.87, -24.801, 19.755], [-6.954, -29.576, 19.755], [-10.842, -28.382, 19.755], [-9.87, -17.041, 21.701], [-7.44, -15.848, 21.701], [-5.01, -14.654, 21.701], [-10.842, -20.623, 21.701], [-8.412, -19.429, 21.701], [-5.982, -18.235, 21.701], [-9.384, -23.01, 21.701], [-6.954, -21.816, 21.701], [-10.356, -26.591, 21.701], [-7.926, -25.398, 21.701], [-5.496, -24.204, 21.701], [-8.898, -28.979, 21.701], [-6.468, -27.785, 21.701]]}, "structure_relaxed_by_DFT": {"cell_angstrom": [[-6.317, 0.0, 0.0], [0.0, -15.519, 0.0], [0.0, 0.0, 27.201]], "elements": ["O", "O", "O", "O", "O", "Ru", "Ru", "Ru", "Ru", "Ru", "Ru", "Ru", "Ru", "Ru", "Ru", "O", "O", "O", "O", "O", "O", "O", "O", "O", "O", "O", "O", "O", "O", "O", "O", "O", "O", "O", "O", "Ru", "Ru", "Ru", "Ru", "Ru", "Ru", "Ru", "Ru", "Ru", "Ru", "O", "O", "O", "O", "O", "O", "O", "O", "O", "O", "O", "O", "O", "O", "O", "O", "O", "O", "O", "O", "Ru", "Ru", "Ru", "Ru", "Ru", "Ru", "Ru", "Ru", "Ru", "Ru", "O", "O", "O", "O", "O", "O", "O", "O", "O", "O", "O", "O", "O", "O", "O", "Pd", "Pd", "Pd", "Pd", "Pd", "Pd", "Pd", "Pd", "Pd", "Pd", "Pd", "Pd", "Pd", "Pd", "Pd", "Pd", "Pd", "Pd", "Pd", "Pd", "Pd", "Pd", "Pd", "Pd", "Pd", "Pd", "Pd", "Pd", "Pd", "Pd", "Pd", "Pd", "Pd", "Pd", "Pd", "Pd", "Pd", "Pd", "Pd", "Pd", "Pd", "Pd", "Pd", "Pd", "Pd", "Pd", "Pd", "Pd", "Pd", "Pd", "Pd", "Pd"], "positions_angstrom": [[-3.16, -12.417, 5.5], [-3.16, -9.313, 5.5], [-3.16, -6.209, 5.5], [-3.16, -3.105, 5.5], [-3.16, -0.001, 5.5], [-0.001, -12.417, 6.749], [-0.001, -9.313, 6.749], [-0.001, -6.209, 6.749], [-0.001, -3.105, 6.749], [-0.001, -0.002, 6.749], [-3.16, -10.864, 6.582], [-3.16, -7.761, 6.582], [-3.16, -4.657, 6.582], [-3.16, -1.553, 6.582], [-3.16, -13.968, 6.582], [-5.114, -10.865, 6.62], [-5.114, -7.761, 6.62], [-5.114, -4.657, 6.62], [-5.114, -1.553, 6.62], [-5.114, -13.969, 6.62], [-1.205, -10.865, 6.62], [-1.205, -7.761, 6.62], [-1.205, -4.658, 6.62], [-1.205, -1.554, 6.62], [-1.205, -13.969, 6.62], [-3.159, -12.416, 7.896], [-3.159, -9.312, 7.896], [-3.159, -6.208, 7.896], [-3.159, -3.104, 7.896], [-3.159, -0.001, 7.896], [-0.0, -12.416, 8.608], [-0.0, -9.312, 8.608], [-0.0, -6.208, 8.608], [-0.0, -3.104, 8.608], [-0.0, -0.0, 8.608], [-3.159, -12.415, 9.824], [-3.159, -9.311, 9.824], [-3.159, -6.208, 9.824], [-3.159, -3.104, 9.824], [-3.159, 0.0, 9.824], [0.0, -10.863, 9.824], [0.0, -7.76, 9.824], [0.0, -4.656, 9.824], [0.0, -1.552, 9.824], [0.0, -13.967, 9.824], [-1.929, -10.863, 9.824], [-1.929, -7.76, 9.824], [-1.929, -4.656, 9.824], [-1.929, -1.552, 9.824], [-1.929, -13.967, 9.824], [-4.388, -10.863, 9.824], [-4.388, -7.76, 9.824], [-4.388, -4.656, 9.824], [-4.388, -1.552, 9.824], [-4.388, -13.967, 9.824], [0.0, -12.419, 11.068], [-0.01, -9.313, 11.066], [-0.005, -6.211, 11.07], [-0.001, -3.108, 11.062], [-0.001, -0.002, 11.07], [-3.144, -12.424, 11.725], [-3.124, -9.312, 11.715], [-3.16, -6.208, 11.728], [-3.127, -3.114, 11.725], [-3.143, 0.006, 11.717], [0.021, -12.415, 12.998], [-0.003, -9.327, 13.016], [0.017, -6.2, 13.012], [0.006, -3.118, 12.993], [0.019, -0.005, 13.024], [-3.156, -10.876, 12.935], [-3.174, -7.762, 12.94], [-3.16, -4.66, 12.959], [-3.146, -1.563, 12.931], [-3.158, -13.964, 12.95], [-5.082, -10.859, 12.984], [-5.11, -7.784, 12.998], [-5.081, -4.645, 12.975], [-5.086, -1.57, 13.029], [-5.087, -13.975, 12.985], [-1.217, -10.883, 13.019], [-1.217, -7.751, 13.137], [-1.225, -4.678, 13.033], [-1.2, -1.551, 13.037], [-1.207, -13.97, 13.111], [-3.216, -12.406, 14.208], [-3.146, -9.319, 14.062], [-3.329, -6.227, 14.161], [-3.071, -3.08, 14.175], [-3.17, -0.017, 14.052], [-7.889, -17.719, 15.66], [-5.548, -16.423, 15.615], [-9.446, -15.196, 15.945], [-8.798, -21.228, 15.88], [-6.467, -20.016, 15.613], [-10.49, -18.779, 15.834], [-7.386, -23.602, 15.603], [-5.048, -22.314, 15.598], [-8.323, -27.262, 15.764], [-5.996, -25.914, 15.618], [-9.95, -24.744, 15.924], [-6.973, -29.642, 15.56], [-10.991, -28.28, 15.684], [-9.882, -17.045, 17.757], [-7.423, -15.878, 17.666], [-5.073, -14.623, 17.686], [-10.857, -20.62, 17.717], [-8.398, -19.432, 17.724], [-5.999, -18.235, 17.693], [-9.361, -23.001, 17.765], [-6.91, -21.829, 17.69], [-10.366, -26.605, 17.737], [-7.901, -25.409, 17.676], [-5.519, -24.173, 17.688], [-8.89, -28.976, 17.756], [-6.463, -27.789, 17.67], [-7.923, -17.639, 19.661], [-5.494, -16.445, 19.661], [-9.381, -15.252, 19.661], [-8.895, -21.22, 19.661], [-6.466, -20.027, 19.661], [-10.353, -18.833, 19.661], [-7.438, -23.608, 19.661], [-5.008, -22.414, 19.661], [-8.409, -27.189, 19.661], [-5.98, -25.995, 19.661], [-9.867, -24.802, 19.661], [-6.952, -29.577, 19.661], [-10.839, -28.383, 19.661], [-9.867, -17.042, 21.607], [-7.438, -15.848, 21.607], [-5.008, -14.655, 21.607], [-10.839, -20.624, 21.607], [-8.409, -19.43, 21.607], [-5.98, -18.236, 21.607], [-9.381, -23.011, 21.607], [-6.952, -21.817, 21.607], [-10.353, -26.592, 21.607], [-7.923, -25.399, 21.607], [-5.494, -24.205, 21.607], [-8.895, -28.98, 21.607], [-6.466, -27.786, 21.607]]}, "notes_on_the_results": {"known_limit": "There is no Hubbard U, and no spin unless the metal is a magnet, so the oxide's metal ions at the cut face may be poorly described. "}, "run_times": ["search of a film's placings with PET-MAD (142 atoms): 62 s on 16 vCPUs (Intel Xeon).", "r²SCAN+rVV10 relaxation of a slab, 5 runs (52 to 142 atoms): 43 to 280 s each on 16 vCPUs (AMD EPYC, Intel Xeon)."]}